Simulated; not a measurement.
{"formula": "Ti4Nb3Pt2", "space_group": "P-3m1", "property": "relaxed structure and formation energy", "method": {"name": "r²SCAN", "program": "dft", "known_error": "On alloys and other crystals with few anions or none in our tests, it missed measured formation enthalpies by 0.05 eV per atom and volumes by 1.5% on average. Its competing phases and elements may have used any of our builds. Put on one zero, their energies agreed within 0.13 meV per atom in nine of ten, but about one magnetic run in fifty ended in another state."}, "notes": ["A learned potential took the relaxation's first steps, and DFT finished it. No distortion of lower symmetry was looked for, except any that an order of spins or orbitals brings, so the crystal may be unstable against one.", "The values with spin–orbit coupling rest on a further run, with no atom moved. All the others leave it out.", "The hull is built from a list of measured and predicted phases of these elements, in the same method. Most of those were relaxed by a learned potential and then loosely by DFT, which in a few left the potential's cell as it was.", "In our tests the cohesive energies of 22 transition metals missed by 0.4 eV per atom on average, and a compound carries its elements' errors in proportion.", "The states at the Fermi level are averaged over about 0.1 eV.", "A label such as Ti1 counts that element's sites, in the structure's order.", "The formation energy is relative to ω-Ti (lower in r²SCAN than its usual form), bcc Nb and fcc Pt.", "Our list of phases has no other structure of this formula, so none was compared."], "values": {"formation_energy_eV_per_atom": -0.532, "energy_above_hull_meV_per_atom": 49, "cohesive_energy_eV_per_atom": 6.02, "band_gap_eV": 0.0, "states_at_fermi_level_per_eV_per_atom": 0.54, "unenhanced_sommerfeld_coefficient_mJ_per_K2_per_mol_of_atoms": 1.28, "density_g_per_cm3": 9.81, "volume_Å3_per_atom": 16.18, "magnetic_order": "none", "formation_energy_with_spin_orbit_eV_per_atom": -0.537, "band_gap_with_spin_orbit_eV": 0.0, "states_at_fermi_level_with_spin_orbit_per_eV_per_atom": 0.56, "dimensions_of_bonding": 3, "is_polar": false, "nearest_neighbours_Å": {"Nb–Nb": 2.72, "Ti–Nb": 2.72, "Ti–Pt": 2.72}, "neighbours": {"Ti1": "3 Pt at 2.72 Å, 7 Nb (4 at 2.77 and 3 at 3.21 Å) and 4 Ti (1 at 2.96 and 3 at 3.19 Å)", "Ti2": "4 Nb (3 at 2.72 and 1 at 2.92 Å), 4 Pt (3 at 2.76 and 1 at 2.77 Å) and 6 Ti (3 at 3.12 and 3 at 3.19 Å)", "Nb1": "8 Ti (6 at 2.72 and 2 at 2.77 Å) and 6 Pt at 3.19 Å", "Nb2": "3 Nb at 2.72 Å, 7 Ti (3 at 2.77, 1 at 2.92 and 3 at 3.21 Å) and 4 Pt (1 at 2.81 and 3 at 3.20 Å)", "Pt": "7 Ti (3 at 2.72, 3 at 2.76 and 1 at 2.77 Å) and 7 Nb (1 at 2.81, 3 at 3.19 and 3 at 3.20 Å)"}, "lowest_mixture_of_other_formulas": [{"formula": "Ti2NbPt", "space_group": "Ama2", "share_of_atoms": 0.889, "formation_energy_eV_per_atom": -0.653, "structure_is_from": "OQMD"}, {"formula": "Nb", "share_of_atoms": 0.111}], "energy_above_that_mixture_meV_per_atom": 49}, "structure": {"cell": {"a": 4.448, "c": 8.499}, "sites": [["Ti", "2c", 0, 0, 0.3258], ["Ti", "2d", "1/3", "2/3", 0.1037], ["Nb", "1a", 0, 0, 0], ["Nb", "2d", "1/3", "2/3", 0.4469], ["Pt", "2d", "1/3", "2/3", 0.7779]], "relaxed_in": "r²SCAN", "before_relaxation": {"source": "a calculated one from the Alexandria database", "space_group": "P-3m1", "cell": {"a": 4.47, "c": 8.537}, "sites": [["Ti", "2c", 0, 0, 0.3261], ["Ti", "2d", "1/3", "2/3", 0.1041], ["Nb", "1a", 0, 0, 0], ["Nb", "2d", "1/3", "2/3", 0.4463], ["Pt", "2d", "1/3", "2/3", 0.7778]]}}, "notes_on_the_results": {"notes": ["No lower state came from starting with parallel or opposed spins."]}, "run_times": {"relaxation_and_ground_state": ["The learned potential PET-MAD, first guess at the structure, which DFT may not use (9 atoms): 10 s on 4 vCPUs (AMD EPYC).", "r²SCAN single point, 8 runs (9 atoms): from 9 s (288 k-points, light settings) to 28 s (726 k-points) on 4 vCPUs (Intel Xeon), summing to 2.4 min.", "r²SCAN single point, 4 runs (18 atoms, 144 k-points, spin-polarised, light settings): 7 to 33 s each on 16 vCPUs, summing to 83 s.", "r²SCAN relaxation (9 atoms, 375 k-points, 6 steps): 6 s on 16 vCPUs (AMD EPYC).", "r²SCAN single point with band energies (9 atoms, 375 k-points, bands at 208 k-points): 6 s on 16 vCPUs (AMD EPYC).", "r²SCAN single point with density of states (9 atoms, 196 k-points, 1,568-point k-mesh for the density of states): 10 s on 16 vCPUs (Intel Xeon).", "r²SCAN+SOC single point with density of states (9 atoms, 196 k-points, 1,568-point k-mesh for the density of states): 13 s on 16 vCPUs (AMD EPYC).", "Together these used 42 vCPU-minutes."]}}